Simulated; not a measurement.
{"formula": "ZnO", "space_group": "P6_3mc", "property": "point defect", "of": {"defect": "Au on Zn's site"}, "method": {"name": "HSE06 supercell at one k-point, with the atoms relaxed from where r²SCAN left them after a search in PBEsol, and corrected for its size, with r²SCAN's changes of energy in a larger supercell of 140 atoms", "program": "VASP 6.6.1, with our DFT code for the band gap and the permittivities, and pydefect 0.10.1 for the correction", "known_error": "Twelve levels of V to Ni in five semiconductors, none an oxide or halide, lay 0.2 eV too near the valence band on average and up to 0.75; those tests had no larger supercell, no relaxation in the hybrid and no 4d or 5d guest. This method failed a later check on impurities of many sorts, though it would have passed without the cases in Ge. It missed 11 of 52 measured levels, and we allowed at most a fifth. With each missed one put at a band edge, it was off by 17% of the gap on average, and a guess of mid-gap by 24%. That leaves out 54 more, which it hadn't settled or hadn't been run for. Of the 33 in hosts other than Ge it missed 2, and was off by 9%, against that guess's 24%."}, "notes": ["Charges from +3 to −1 were calculated, in a supercell of 72 atoms whose images lie 9.7 Å apart. There, at one mean-value k-point, away from Γ, VASP relaxed 21 defect structures with PBEsol, and then, with r²SCAN, the best at each charge that the defect held. A relaxation stops, often at its first step in the second functional, once it is predicted to gain under 4 meV more in the first or 8 meV in the second, and that gain is counted. One that runs out of steps may have up to 50 meV left. The size correction (after Kumagai and Oba) uses a static permittivity of 8.8 to 9.7 by axis.", "Where Au has a partly filled d or f shell, its levels are less sure, since its starting structures and spins come from semilocal functionals, and a hybrid too can misplace such a shell.", "Each charge's spin was chosen at a k-point that splits degenerate levels, and in PBEsol unless another came close there, so a higher one may be the true one. Only the nearest neighbours are listed, so longer bonds may be left out.", "Spin–orbit coupling is left out, though it is strong in the 5d shell of Au, so any level or spin that involves that shell is less sure.", "The remaining notes are on the crystal's structure and ground state.", "The gap of an oxide of Zn, Cd, In or tetravalent Sn in r²SCAN is often half the real one."], "caution": "Some of these results are doubtful; see the notes after them.", "values": {"host_band_gap_eV": 2.53, "stable_charges": [1, 0, -1], "transition_levels": [{"charges": "+1/0", "above_valence_band_eV": 0.51, "below_conduction_band_eV": 2.02}, {"charges": "0/-1", "above_valence_band_eV": 1.55, "below_conduction_band_eV": 0.98}], "capture_of_a_carrier": {"charge_before": -1, "captures": "hole", "zero_phonon_line_eV": 1.55, "relaxation_energy_eV": 0.65, "mean_phonon_energy_meV": 47, "huang_rhys_factor": null, "classical_barrier_to_nonradiative_capture_eV": 0.31, "emission_peak_if_radiative_eV": 0.9, "emission_width_at_300_K_eV": 0.48}}, "measured": ["Measured on ZnO (P63mc): defect level above the valence band 450 meV, or 0.45 eV (for Au, acceptor, on Zn site).", "Measured on ZnO (P63mc): defect level above the valence band 0.45 eV (for Au, acceptor, photoluminescence).", "Measured on ZnO (P63mc): defect level above the valence band 450 meV (for Au, acceptor, approximate).", "Measured on ZnO (P63mc): defect level above the valence band 450 meV (for Au, acceptor, on Zn site)."], "structure": {"cell": {"a": 3.235, "c": 5.212}, "sites": [["Zn", "2b", "1/3", "2/3", 0], ["O", "2b", "1/3", "2/3", 0.3795]], "relaxed_in": "r²SCAN", "starting_structure": "a measured one from the Crystallography Open Database"}, "ground_state": {"method": "r²SCAN", "program": "our DFT code", "energy_above_hull_meV_per_atom": 0, "magnetic_order": "none"}, "notes_on_the_results": {"notes": ["VASP then relaxed the perfect cell and five of the defect's structures in HSE06, on the same lattice. The perfect cell's atoms hardly moved. The valence-band top is the perfect cell's highest level, moved by r²SCAN's step from its k-point to the true top, and the gap of 2.5 eV is HSE06's by our DFT code.", "With r²SCAN, VASP also relaxed the states that are stable or nearly so in a larger supercell, of 140 atoms whose images lie 12.4 Å apart, and corrected them likewise. That changed their energies by +0.06 eV at +1, +0.02 eV at 0 and −0.05 eV at −1. HSE06 wasn't run in that cell, and its energies at those charges are given the same changes.", "As the Fermi level rises through the gap, the defect's charge goes from +1 to 0, then −1. (+1/0) lies 0.51 eV above the valence-band top and 2.02 eV below the conduction-band bottom. (0/−1) lies 1.55 eV above the valence-band top and 0.98 eV below the conduction-band bottom.", "Counting from the valence-band top, the study from r²SCAN's energies, in the same gap, has (+1/0) at 0.83 eV; (0/−1) at 1.64 eV.", "At a charge of +1, it has 4 O at 1.96 to 2.27 Å, where Zn had 4 O at 1.97 Å, and lies 0.6 Å off the site. At a charge of 0, with one unpaired electron and 46% of the atoms' spin on one Au, it has 4 O at 2.04 to 2.37 Å, where Zn had 4 O at 1.97 Å, and lies 0.6 Å off the site. At a charge of −1, it has 2 O at 2.06 Å, where Zn had 4 O at 1.97 Å (of which 2 O are now 2.57 Å away), and lies 0.7 Å off the site.", "The defect's own relaxation in HSE06 gained 0.08 eV at +3, 0.06 eV at +2, 0.12 eV at +1, 0.04 eV at 0 and 0.02 eV at −1.", "At a charge of −1 the defect can capture a hole from the valence-band top, which frees 1.55 eV. The atoms then move, by 12.9 amu^½ Å in mass-weighted distance, and give 0.65 eV to phonons, so the emission peaks at 0.90 eV. Of that relaxation, 0.24 eV is the correction for the cell's size, mostly for the ions' polarisation beyond it. The motion and its forces are only those within the cell. By the forces that set off that motion, the phonons' mean energy is 47 meV, and so the Huang–Rhys factor is 14. That makes the band 0.41 eV wide at half its height in the cold, and 0.48 eV at 300 K. The two states' parabolas cross 0.31 eV up, which is the classical barrier to capture without light. Any error in HSE06's gap passes into these energies. Stiff modes rule the phonons' mean energy, and far softer ones the atoms' motion, so that Huang–Rhys factor can't be trusted. This isn't the light of a transition within Au's own d or f shells, which wasn't calculated. In our one test, HSE06 put the emission of C in GaN 0.6 eV too low.", "HSE06 often makes so wide a gap too narrow, by a few tenths of an eV or, in the widest, by over 2 eV, so levels may lie further from one edge or both than is given, and one just inside the true gap may be missed.", "The functionals r²SCAN, HSE06 and DD-RSH-CAM agree that this defect can turn positive (a donor level) or negative (an acceptor level), but not on its charges: in r²SCAN and HSE06 it is stable at a charge of +1, 0 and −1; in DD-RSH-CAM at +3, +1, 0 and −1. A level counts here however deep it is, and needn't dope the crystal. Further charges may be stable in DD-RSH-CAM. Of the levels that can be compared, (+1/0) differs most: r²SCAN, HSE06 and DD-RSH-CAM put it 33%, 20% and 30% of the way up their gaps, and differ by 13% of the gap. These results aren't independent: each hybrid starts from r²SCAN's structures and spins and tries no other charge, and r²SCAN takes HSE06's band edges.", "Across a series of dopants on Zn's site in this crystal, r²SCAN and HSE06 mostly agree on the trend of the levels that both give as values. Among 14 dopants, 63 pairs of those levels have the same charges and lie at least 5% of the gap apart in some functional, and both put 62 of these pairs in the same order. That leaves out any level that one of them doesn't settle, on which they may agree less. On whether a dopant can turn positive, negative, both or neither anywhere in the gap, they agree for 13 of the 13 whose stable charges both give. DD-RSH-CAM has too few of those levels to be compared."]}, "run_times": {"this_property": ["Our DFT code, r²SCAN single point (4 atoms, 245 k-points): 4 s on 4 vCPUs (Intel Xeon Platinum 8488C).", "Our DFT code, HSE06 single point with band energies (4 atoms, 405 k-points, bands at 1 k-point): 16 s on 16 vCPUs (AMD EPYC).", "Our DFT code, r²SCAN single point with band energies (4 atoms, 486 k-points, bands at 4 k-points): 6 s on 4 vCPUs (Intel Xeon Platinum 8488C).", "Our DFT code, r²SCAN DFPT Γ-point phonons, permittivity and Born charges with their ground state (4 atoms, 600 k-points, further k-points of its own for the field's response): 44 s on 4 vCPUs (Intel Xeon).", "pydefect, finite-size charge corrections, 29 runs: 2 to 4 s each on 4 vCPUs, summing to 66 s.", "Its runs, timed or not, include those on the perfect crystal, and the semilocal search for the defect's structures."]}}